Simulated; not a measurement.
{"formula": "RhBi2", "space_group": "P2_1/c", "property": "Seebeck coefficient against doping and temperature", "of": {"carriers": "holes"}, "method": {"name": "Boltzmann equation at a constant relaxation time, on HSE06's bands with spin–orbit coupling, as our own script fitted them to its levels and r²SCAN's", "program": "The DFT code and BoltzTraP2 26.3.1", "known_error": "In our tests on five undoped semimetals at 300 K, it had the wrong sign in two, and missed the measured coefficients by 8 to 79 μV/K, while it gave another, Fe₂VAl, a false gap of about 1 eV. In later tests with the DFT code on ScAs and WSi₂, whose bands overlap by over 1 eV, it had the right signs, and missed their small coefficients by up to 7 μV/K. Our only test on a doped crystal whose bands overlap by over 0.1 eV in r²SCAN was Cu₃SbSe₄, which is really a semiconductor, and there it missed measured coefficients by up to 370 μV/K."}, "notes": ["BoltzTraP2 interpolated the bands from 835 k-points that symmetry leaves distinct, and misses further points near the edges by about 5 meV.", "Each mass is that of one parabolic band with as many holes and the same conductivity or Seebeck coefficient. Those are of the holes alone, and count the undoped crystal's own among them.", "The values without an axis are for grains of all orientations side by side. In so low a symmetry the axes are the conductivity's principal ones, which are found anew at each doping and temperature.", "While one sign of carrier conducts, the coefficient depends on how the relaxation time changes with energy, and not on its length. The second set of values has scattering in proportion to the density of states, which in doped crystals missed measurements by more, nearly always falling short, and sometimes had the wrong sign. Among undoped semimetals it had the measured sign in CoSi, NbP, NbAs, TaAs and ScAs, but on r²SCAN's bands not in Fe₂VAl.", "Doping only moves the Fermi level in the static crystal's bands, which is crude at 10²¹ per cm³. Phonon drag and polarons are left out, and whether the crystal can be so doped or so heated isn't calculated."], "caution": "Some of these results are doubtful; see the notes after them.", "structure": {"cell": {"a": 6.95, "b": 6.859, "c": 7.005, "beta": 117.03}, "sites": [["Rh", "4e", 0.2289, -0.0009, 0.2148], ["Bi", "4e", 0.1532, 0.1419, 0.8294], ["Bi", "4e", 0.3532, 0.6406, 0.1284]], "relaxed_in": "r²SCAN", "starting_structure": "a measured one from the Crystallography Open Database"}, "values": {"net_doping_per_cm3": [1e+18, 1e+19, 1e+20, 1e+21], "seebeck_coefficient_microvolt_per_K": {"300 K": [35, 42, 82, 54], "600 K": [15, 19, 57, 88], "900 K": [-1, 1, 22, 93]}, "seebeck_coefficient_with_scattering_by_density_of_states_microvolt_per_K": {"300 K": [-35, -34, -14, 14], "600 K": [-29, -29, -24, 15], "900 K": [-27, -27, -25, 3]}, "seebeck_coefficient_by_axis_microvolt_per_K": {"best conducting": {"300 K": [34, 40, 77, 55], "600 K": [28, 32, 64, 87], "900 K": [-9, -7, 40, 92]}, "second": {"300 K": [24, 31, 78, 53], "600 K": [1, 6, 44, 86], "900 K": [20, 22, 13, 90]}, "third": {"300 K": [62, 69, 103, 54], "600 K": [15, 21, 66, 94], "900 K": [-22, -19, 7, 98]}}, "conductivity_over_relaxation_time_1e18_per_ohm_m_s": {"300 K": [12, 12, 16, 66], "600 K": [22, 22, 23, 60], "900 K": [34, 34, 34, 56]}, "conductivity_over_relaxation_time_by_axis_1e18_per_ohm_m_s": {"best conducting": {"300 K": [16, 16, 21, 81], "600 K": [26, 26, 28, 73], "900 K": [39, 39, 40, 68]}, "second": {"300 K": [14, 14, 18, 72], "600 K": [26, 26, 27, 65], "900 K": [39, 39, 39, 62]}, "third": {"300 K": [6.6, 6.8, 9.8, 46], "600 K": [13, 13, 15, 42], "900 K": [24, 24, 24, 40]}}, "undoped_seebeck_coefficient_microvolt_per_K": {"300 K": 34, "600 K": 14, "900 K": -2}, "undoped_seebeck_coefficient_with_scattering_by_density_of_states_microvolt_per_K": {"300 K": -35, "600 K": -29, "900 K": -27}, "undoped_seebeck_coefficient_by_axis_microvolt_per_K": {"best conducting": {"300 K": 33, "600 K": 28, "900 K": -10}, "second": {"300 K": 23, "600 K": 1, "900 K": 19}, "third": {"300 K": 61, "600 K": 15, "900 K": -22}}, "undoped_conductivity_over_relaxation_time_1e18_per_ohm_m_s": {"300 K": 12, "600 K": 22, "900 K": 34}, "undoped_conductivity_over_relaxation_time_by_axis_1e18_per_ohm_m_s": {"best conducting": {"300 K": 16, "600 K": 26, "900 K": 39}, "second": {"300 K": 14, "600 K": 26, "900 K": 39}, "third": {"300 K": 6.6, "600 K": 13, "900 K": 24}}, "undoped_carriers_of_each_sign_per_cm3": {"300 K": 5.8e+19, "600 K": 1.3e+20, "900 K": 2.5e+20}, "fermi_level_below_the_valence_band_top_eV": {"300 K": [0.02, 0.03, 0.06, 0.18], "600 K": [0.01, 0.01, 0.03, 0.17], "900 K": [-0.01, -0.01, 0.01, 0.14]}, "conductivity_mass_in_electron_masses": {"300 K": [0.32, 0.32, 0.33, 0.43], "600 K": [0.39, 0.39, 0.39, 0.49], "900 K": [0.48, 0.48, 0.49, 0.57]}, "seebeck_mass_in_electron_masses": {"300 K": [1.7, 1.7, 1.7, 1.9], "600 K": [1.8, 1.8, 1.8, 1.8], "900 K": [1.8, 1.8, 1.8, 1.7]}, "highest_power_factor_over_relaxation_time_1e10_W_per_m_K2_s": {"300 K": 24, "600 K": 48, "900 K": 49}, "doping_at_that_power_factor_per_cm3": {"300 K": 5e+20, "600 K": 8e+20, "900 K": 1e+21}, "seebeck_coefficient_at_that_power_factor_microvolt_per_K": {"300 K": 77, "600 K": 95, "900 K": 93}, "with_a_coefficient_of_at_least_100_microvolt_per_K": {"highest_power_factor_over_relaxation_time_1e10_W_per_m_K2_s": {"600 K": 47}, "doping_at_that_power_factor_per_cm3": {"600 K": 7e+20}, "seebeck_coefficient_at_that_power_factor_microvolt_per_K": {"600 K": 101}}, "overlap_of_these_bands_eV": 0.14}, "ground_state": {"method": "r²SCAN", "program": "dft", "energy_above_hull_meV_per_atom": 0, "magnetic_order": "none"}, "notes_on_the_results": {"notes": ["The bands are r²SCAN's, corrected by a fit to HSE06's own levels at 51 k-points. Near the edges the fit misses a point that is left out of it by about 13 meV, on average.", "The bands have an overlap of 0.14 eV, against an overlap of 0.17 eV in r²SCAN with spin–orbit coupling. A narrow gap or an overlap can change much with the method, and these results with it.", "Within 0.3 eV of their top, the valence bands have maxima at a point near k = (0.5, 0.38, 0) (2 valleys), at a point near k = (0.32, 0, 0.27) (2 valleys), at a point near k = (0.22, 0, −0.42) (2 valleys, 0.03 eV lower), at a point near k = (0.12, 0.37, −0.48) (4 valleys, 0.03 eV lower) and further off at other points. Here k is in the reciprocal axes of the conventional cell. Valleys with a barrier of under 15 meV between them count as one.", "If the real crystal has a gap, even HSE06 may leave it too narrow or closed, since the structure was relaxed without one, which can move the bonds that set it.", "The undoped crystal's own electrons and holes change the coefficient by 10 μV/K or more up to 10²⁰ per cm³ at 300 K, up to 10²¹ at 600 K and up to 10²¹ at 900 K, and the second set's often at heavier doping and lower temperature too. Those values, of which some even have their sign reversed, hang on the overlap, and on giving electrons and holes the same relaxation time.", "The undoped values hang on the overlap, and the coefficient above all on the assumption that electrons and holes have the same relaxation time. At 300 and 600 K the two sets disagree even in its sign, so the bands alone don't settle it.", "The highest power factor is sought among the dopings of 10¹⁷ to 10²¹ per cm³ that give the coefficient the carriers' own sign, and leave the Fermi level within 0.5 eV of the overlap. At 900 K it is still rising at one of those limits. At 300, 600 and 900 K its coefficient is under 100 μV/K in size, so the carriers' own conduction of heat would leave a poor thermoelectric.", "The remaining notes are on the crystal's structure and ground state.", "Spin–orbit coupling takes the ground state's density of states at the Fermi level from 0.17 to 0.11 per eV per atom."]}, "run_times": {"this_property": ["r²SCAN+SOC single point with band energies, 18 runs (12 atoms, 180 k-points): from 33 s (bands at 9 k-points) to 71 s (bands at 71 k-points) on 16 vCPUs (AMD EPYC), summing to 18 min.", "Gaussian-process model of a hybrid's correction to the bands, 4 runs: 3 to 4 s each on 4 vCPUs (AMD EPYC), summing to 15 s.", "HSE06+SOC single point with band energies, 7 runs (12 atoms, 20 k-points, bands at 6 k-points, light settings): 72 to 93 s each on 32 vCPUs (AMD EPYC), summing to 9.9 min.", "BoltzTraP2, band interpolation and Boltzmann transport (12 atoms, 11 bands, 835 irreducible k-points): 29 s on 4 vCPUs (AMD EPYC).", "BoltzTraP2, band interpolation and search for valleys (12 atoms, 11 bands, 835 irreducible k-points): 24 s on 4 vCPUs (AMD EPYC).", "Together these used 10 vCPU-hours."]}}